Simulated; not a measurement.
{"formula": "Rb2Ag4S3", "space_group": "C2/m", "property": "point defect", "of": {"defect": "Ag on Rb's site", "site_is_one_of": [["Rb", "4i", 0.1688, 0, 0.3407], ["Rb", "4i", 0.3113, 0, 0.1581]]}, "method": {"name": "r²SCAN supercell at one k-point, searched from several starting structures in PBEsol, corrected for its size, and set against HSE06's band edges", "program": "VASP 6.6.1, with our DFT code for the band edges and the permittivity, and pydefect 0.10.1 for the correction"}, "notes": ["Charges from +2 to −2 were calculated, in a supercell of 54 atoms whose images lie 11.1 Å apart. There, at one mean-value k-point, away from Γ, VASP relaxed 19 defect structures with PBEsol, and then, with r²SCAN, the best at each charge that the defect held. A relaxation stops, often at its first step in the second functional, once it is predicted to gain under 4 meV more in the first or 8 meV in the second, and that gain is counted. One that runs out of steps may have up to 50 meV left. The size correction (after Kumagai and Oba) uses a static permittivity of 8 to 22 by axis, from our DFT code's perturbation theory with r²SCAN. That functional gives this crystal a direct gap of only 0.44 eV, so the permittivity is a rough one, from a coarse k-mesh that avoids the points of high symmetry.", "An electron that might trap itself beside it wasn't sought. Only the nearest neighbours are listed, so longer bonds may be left out.", "The remaining notes are on the crystal's structure and ground state.", "r²SCAN puts Cu's and Ag's filled d levels too high, so such a compound's gap is typically 0.6 to 1.1 eV too narrow, and can close."], "caution": "Some of these results are doubtful; see the notes after them.", "values": {"stable_charges": null, "transition_levels": null, "formation_energy_with_fermi_level_at_valence_band_top_eV": null, "formation_energy_with_fermi_level_in_mid_gap_eV": null}, "structure": {"cell": {"a": 18.093, "b": 4.3, "c": 11.851, "beta": 108.39}, "sites": [["Rb", "4i", 0.1688, 0, 0.3407], ["Rb", "4i", 0.3113, 0, 0.1581], ["Ag", "4i", 0.0841, 0, 0.5833], ["Ag", "4i", 0.0873, 0, 0.0079], ["Ag", "4i", 0.4813, 0, 0.8688], ["Ag", "4i", 0.4882, 0, 0.6258], ["S", "4i", 0.0324, 0, 0.7742], ["S", "4i", 0.347, 0, 0.8929], ["S", "4i", 0.3614, 0, 0.4596]], "relaxed_in": "r²SCAN", "starting_structure": "a calculated one from the Materials Project"}, "ground_state": {"method": "r²SCAN", "program": "our DFT code", "energy_above_hull_meV_per_atom": 1, "magnetic_order": "none"}, "notes_on_the_results": {"notes": ["The band edges are HSE06's, by our DFT code, 0.9 eV apart. Aligned by the mean electrostatic potential, HSE06's valence-band top lies 0.42 eV below r²SCAN's, and its conduction-band bottom 0.10 eV above r²SCAN's, whose gap is 0.42 eV with the supercell's settings. Unless it is said below, a deep level stays put while those edges move, so its depth changes by that edge's shift.", "The defect's levels aren't settled, since at a charge of +2 the whole cell rearranged. Started from the same rearrangement, the perfect supercell gains nothing that matters in PBEsol, so the rearrangement is the defect's own, and reaches too far for this cell.", "The study goes on without counting those runs of the defect, so none of the numbers below is settled. That leaves no calculated state at a charge of +2, though one there may be stable. It may lie far lower, so any formation energy below may be far too high, and any charge beyond those that were calculated is a guess. The states that are counted give no level in the gap.", "At a charge of 0, it has 3 S at 2.57 to 2.77 Å and 5 Ag at 2.79 to 3.00 Å, where Rb had 6 S at 3.32 to 3.46 Å, 6 Ag at 3.66 to 3.75 Å and 1 Rb at 3.85 Å (of which 1 Rb is now 4.11 Å away, 1 Ag is now 4.21 Å away and 3 S are now 4.46 to 5.14 Å away), and lies 1.7 Å off the site.", "Formation energy, not settled: 0.84 eV with the Fermi level in mid-gap (0.84 eV at the valence-band top and 0.84 eV at the conduction-band bottom), under the conditions of growth that favour the defect most, with chemical potentials, counted from the elements at 0 K, of 0.00 eV for Ag and −1.82 eV for Rb, in equilibrium with solid RbAgS from Alexandria and solid RbAg₅S₃ from the Materials Project. These energies put the crystal 1 meV per atom above its competing phases of other formulas, which is within the functional's error, so it is taken as level with them, which narrows the chemical potentials' range or fixes them.", "At a charge of +2 at least one starting structure didn't settle, or rearranged the whole cell, and is left out. It didn't settle on every site, so a lower one may have been missed. Where Ag has a partly filled d or f shell, its levels are less sure, since r²SCAN misplaces such a shell.", "These further numbers aren't settled. A state at a charge of +2 isn't counted, since the whole cell rearranged. If it is counted, then by r²SCAN's own states, at +2, 0 and −2, the uncounted state at a charge of +2 misses being stable by 0.94 eV."], "on_the_method": {"known_error": "This sort of defect wasn't checked systematically, but donors' levels deeper than 0.1 eV were 0.4 eV from measured ones on average, and anion vacancies' 0.6 eV; formation energies were 0.5 eV off for Schottky and Frenkel pairs, nearly all in halides, and a like calculation of neutral oxygen vacancies was 0.8 eV off."}}, "run_times": {"this_property": ["Our DFT code, r²SCAN single point (18 atoms, 24 k-points): 15 s on 4 vCPUs (AMD EPYC).", "Our DFT code, HSE06 single point, 2 runs (18 atoms, 60 k-points): 3.3 to 4.1 min each on 32 vCPUs (AMD EPYC).", "Our DFT code, r²SCAN single point with band energies (18 atoms, 60 k-points, bands at 4 k-points): 25 s on 4 vCPUs (AMD EPYC).", "Our DFT code, r²SCAN DFPT permittivity and Born charges with their ground state (18 atoms, 25 k-points): 4.7 min on 16 vCPUs (AMD EPYC).", "Our DFT code, r²SCAN DFPT Γ-point phonons with their ground state (18 atoms, 25 k-points): 23 min on 16 vCPUs (AMD EPYC).", "pydefect, finite-size charge corrections, 17 runs: 2 to 3 s each on 4 vCPUs, summing to 46 s.", "Its runs, timed or not, include those on the perfect crystal, and any on an element, but not those behind its hull of competing phases."]}}